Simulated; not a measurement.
{"formula": "Ba6Mg7", "space_group": "R-3m", "property": "electric field gradients and quadrupole couplings", "method": {"name": "r²SCAN", "program": "dft", "known_error": "In our tests on 74 crystals, none a known magnet or with a U, 83 quadrupole couplings lay typically 10% from the measured ones, but small ones can be far off, and in four salts with nearly degenerate d orbitals Fe's Mössbauer splittings were mostly 1.6 to 3 times too large."}, "notes": ["The gradients are for atoms at rest. Vzz is the tensor's principal value of largest size. A coupling is the size of eQVzz/h, for the isotope's tabulated quadrupole moment Q (Stone, IAEA, INDC(NDS)-0833, 2021). A site's number counts its element's sites in the structure's order."], "caution": "Some of these results are doubtful; see the notes after them.", "structure": {"cell": {"a": 6.818, "c": 37.876}, "sites": [["Ba", "6c", 0, 0, 0.1734], ["Ba", "6c", 0, 0, 0.345], ["Ba", "6c", 0, 0, 0.447], ["Mg", "3a", 0, 0, 0], ["Mg", "18h", 0.1575, 0.8425, 0.9296]], "relaxed_in": "r²SCAN", "starting_structure": "a calculated one from the Alexandria database"}, "values": {"sites": {"Ba1": {"Vzz_1e21_V_per_m2": -13.4, "asymmetry": 0.08, "isotope": "137Ba", "quadrupole_coupling_size_MHz": 76.5, "highest_NQR_line_MHz": 38.3}, "Ba2": {"Vzz_1e21_V_per_m2": 2.63, "asymmetry": 0.1, "isotope": "137Ba", "quadrupole_coupling_size_MHz": 15.0, "highest_NQR_line_MHz": 7.52}, "Ba3": {"Vzz_1e21_V_per_m2": 7.24, "asymmetry": 0.1, "isotope": "137Ba", "quadrupole_coupling_size_MHz": 41.3, "highest_NQR_line_MHz": 20.7}, "Mg1": {"Vzz_1e21_V_per_m2": -0.29, "asymmetry": 0.22, "Vzz_axis": "along c", "isotope": "25Mg", "quadrupole_coupling_size_MHz": 1.38, "highest_NQR_line_MHz": 0.411}, "Mg2": {"Vzz_1e21_V_per_m2": 0.36, "asymmetry": 0.18, "isotope": "25Mg", "quadrupole_coupling_size_MHz": 1.75, "highest_NQR_line_MHz": 0.521}}}, "ground_state": {"method": "r²SCAN", "program": "dft", "energy_above_hull_meV_per_atom": 56, "magnetic_order": "antiferromagnetic"}, "notes_on_the_results": {"notes": ["The run for the nuclei lost most of the crystal's weak moments, so its values aren't those of the magnetic state.", "At Mg2, a coarser mesh of k-points changes the gradient by 12%.", "At Ba1, Ba2 and Ba3, a coarser mesh of k-points may change the gradient by up to a quarter, or by 0.04 × 10²¹ V/m² where it is small.", "The remaining notes are on the crystal's structure and ground state.", "DFT often gives a metal weak moments that the real one lacks, so this one's may not be real.", "In its magnetic order, a distortion strains the crystal by up to 0.6% and shifts atoms by up to 0.02 Å, which is averaged out in the structure that is given."]}, "run_times": {"this_property": ["r²SCAN single point with electric field gradients, 2 runs (26 atoms, spin-polarised): 3.6 min (54 k-points) and 5.8 min (100 k-points) on 16 vCPUs (AMD EPYC)."]}}